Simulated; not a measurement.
{"property": "formation energy and charge levels of a defect in a 2D semiconductor or insulator", "host": "monolayer SnS₂ (1T)", "formula": "SnS2", "defect": "an adatom of In", "symbol": "In_ad", "series": ["Adatoms on monolayer SnS₂, with what is put in changing", "Monolayers with In as an adatom, with the host changing"], "method": "Plane-wave PAW DFT in our DFT code, on a free-standing monolayer that repeats only in its plane, with no symmetry and no vibrations. r²SCAN+rVV10 made 95 rough relaxations in a cell of 36 sites at one k-point, from different sites, remade bonds, random moves and net spins, and from the lowest neutral shapes among 120 relaxations in the learned potential PET-MAD and in another. r²SCAN+rVV10 relaxed the lowest few at each charge in the main cell of 108 sites at Γ, and HSE06, which has no dispersion here, relaxed the lowest few of those, and each charge's shape at the next. r²SCAN+rVV10 also tried HSE06's lowest. rev-vdW-DF2 relaxed only r²SCAN+rVV10's lowest, or failing that HSE06's. Each of these three functionals has its own lattice, which is held. Forces were brought under 0.025 eV/Å. The charges from −2 to +2 were tried. The screened hybrid is a single point on HSE06's structure. It is r²SCAN with a share of exact exchange that follows the sheet's calculated screening, from 13% at short range to 100% at long range. Spin–orbit coupling is only in the values that name it, which are single points with any moment along the normal. Each listed charge's lowest state in the main cell was tested by our DFT code's search for lower electronic states. A charged cell is corrected to a lone defect by our own form of the dielectric-slab correction (after Komsa and others, Phys. Rev. X 4, 031044), with r²SCAN+rVV10's static polarisabilities and the far atoms' potentials. VASP 6.6.1 repeated r²SCAN+rVV10's structures as single points.", "lab_check_and_known_error": "This kind missed its lab check for levels, sites and ionisation energies, and passed it for the type of doping. The levels were measured by tunnelling in Mo and W dichalcogenides on substrates, while these sheets are free, and are themselves uncertain by 0.1 to 0.35 eV. With spin–orbit shifts added, HSE06's one-electron levels missed 21 measured depths by 0.30 eV on average (14% of the gap, against a mark of 10%), mostly by being shallower, and ordered 87% of clearly different pairs rightly. Its charge transition levels missed 12 by 0.29 eV (15%), the screened hybrid's by 0.27 (14%), and both ordered only 55% rightly. HSE06 had the measured type of doping in 24 of 26 cases, and the site, shape or spin in 10 of 14, some of them measured on thicker crystals, and two hosts' ionisation energies missed by 3% on average. Before doubtful measurements were set aside those were 25 of 29, 10 of 15 and, for three hosts, 6%. No formation energy was checked against a measurement. In r²SCAN+rVV10, and mostly in Mo and W dichalcogenides, a cell about twice as large moved formation energies and levels by 0.02 eV on average (under 1% of the mean energy or gap), though a shallow carrier's can move by 0.2. In that functional VASP repeated 49 formation energies to 0.02 eV on average (0.7% of their mean size), and 99 levels to under 0.01 eV (0.3% of the gap). In 59 cases from across this kind, a search with three times the starts found an HSE06 state that was over 0.1 eV lower (4% of a typical gap) at 10 of 195 charges, by up to 0.85 eV, though at none in a Mo or W dichalcogenide.", "definitions": "A defect counts as named while its guests stay near their sites and no other atom leaves its own by most of a bond. Other defects of the same atoms, such as swaps, weren't searched in full. Charge transition levels are thermodynamic, between the lowest shapes and spins found at each charge, and include the weakly screened energy of charging a sheet in vacuum. Of the band gaps, only the screened hybrid's and G₀W₀'s have that energy too, so a level just beyond another method's edge (a negative depth) can be inside a free sheet's gap. The screened hybrid's depths can be a few tenths of an eV too large, as its gap is mostly wider than G₀W₀'s and lacks spin–orbit coupling. A substrate or a dielectric would narrow the gap, and make donors and acceptors shallower. A carrier spreads over the cell if its mean weight on the outer half of the atoms is over 60% of that on all. A charge that is only such a carrier isn't counted, and a method that doesn't hold a charge has no value for its levels. A defect that is positive at mid-gap acts as a donor, and one that is negative as an acceptor, while a neutral one may still be a deep trap. There two charges are given where a level lies within 0.1 eV, and a neutral defect's spread carrier counts as given up. The screening length is 2π times the in-plane polarisability. One-electron levels are Kohn–Sham eigenvalues above that method's valence band, aligned by the far atoms with no charge correction. They're among the ten bands on either side of the last filled one, less those that spread over the cell. Without spin or spin–orbit coupling each holds two electrons. HSE06's solid reservoirs have r²SCAN+rVV10's cells, which are scaled to its own minimum unless they hold layers, chains or molecules. In a limit that is rich in one of the host's elements, the monolayer sets the other's, and no further compound is considered. A method in which the monolayer is unstable against its elements has no such limits. Heights count from the bent sheet, and nearest atoms are in Å from the defect's middle, with z along the normal. Moments are Hirshfeld's. A small v is a vacancy.", "notes": ["At the charge -2, r²SCAN+rVV10 didn't hold a further electron at the defect.", "In the screened hybrid the charge +2 isn't listed as stable, since it's the lowest only at Fermi levels where the perfect sheet itself traps carriers, or within 0.05 eV of those."], "host_values": {"lattice_constants_Å": {"HSE06": [3.66], "r²SCAN+rVV10": [3.655], "rev-vdW-DF2": [3.683]}, "bonds_in_HSE06_Å": {"Sn–S": [2.56]}, "band_gap_eV": {"HSE06": 2.52, "screened hybrid": 3.58, "r²SCAN+rVV10": 1.95, "rev-vdW-DF2": 1.48, "r²SCAN+rVV10 with spin–orbit coupling": 1.96, "G₀W₀ from r²SCAN, on HSE06's structure": 3.38}, "valence_band_from_the_vacuum_eV": {"HSE06": -7.44, "screened hybrid": -8.03, "r²SCAN+rVV10": -7.11, "rev-vdW-DF2": -6.95, "r²SCAN+rVV10 with spin–orbit coupling": -7.11}, "static_screening_length_in_r²SCAN+rVV10_Å": 46.2, "carriers_trapped_by_the_perfect_sheet": {"about": "In the same cells and methods, the sheet with no defect was searched for a pair of holes or of electrons that traps itself, from joined atoms and broken bonds, and in HSE06 for a single carrier, from a few distortions. A positive depth means that they are lower trapped than in the band, and a negative one that the state is metastable. No barrier to trapping was calculated, and none of this was checked against a measurement.", "states": [{"carriers": "two holes", "structure_in_HSE06": "Of the host's atoms, these have drawn together: S–S from 3.66 to 2.11 Å. Of the host's atoms, these have drawn apart: S–Sn from 2.56 to 3.73 Å and S–Sn from 2.56 to 3.74 Å. The sheet bends by 0.2 Å across the cell.", "transition": "(+2/0)", "above_the_valence_band_eV": {"HSE06": 0.08, "screened hybrid": 0.51, "r²SCAN+rVV10": -0.37}}]}, "formation_energy_eV_per_formula_unit": {"HSE06": -1.36, "r²SCAN+rVV10": -1.38, "rev-vdW-DF2": -1.11}}, "formation_energy_when_neutral_eV": {"caution": "Some of these results are doubtful; see the notes after them.", "from solid In (I4/mmm)": {"HSE06": 0.36, "r²SCAN+rVV10": 0.27, "rev-vdW-DF2": -0.13, "r²SCAN+rVV10 in VASP": 0.25}, "notes_on_the_results": {"caution": ["A carrier spreads over the cell, so this value depends on the cell's size. In r²SCAN+rVV10 it moves by +0.16 eV from Γ to the zone's boundary."]}}, "energy_released_as_the_free_neutral_atom_joins_the_sheet_eV": {"HSE06": 1.95, "r²SCAN+rVV10": 2.38, "rev-vdW-DF2": 2.56}, "charge_with_the_Fermi_level_at_mid_gap": {"HSE06": "+1", "screened hybrid": "+1", "r²SCAN+rVV10": "+1", "rev-vdW-DF2": "+1"}, "charges_stable_within_the_gap": {"HSE06": [1, 0], "screened hybrid": [1, 0, -1]}, "charge_transition_levels": [{"transition": "(+2/+1)", "from_the_vacuum_eV": {"HSE06": -7.8, "screened hybrid": -7.8, "r²SCAN+rVV10": -7.75, "rev-vdW-DF2": -7.92, "r²SCAN+rVV10 with spin–orbit coupling": -7.74, "r²SCAN+rVV10 in VASP": -7.77}, "above_the_valence_band_eV": {"HSE06": -0.36, "screened hybrid": 0.22, "r²SCAN+rVV10": -0.64, "rev-vdW-DF2": -0.97, "r²SCAN+rVV10 with spin–orbit coupling": -0.63}, "below_the_conduction_band_eV": {"HSE06": 2.89, "screened hybrid": 3.36, "r²SCAN+rVV10": 2.59, "rev-vdW-DF2": 2.46, "r²SCAN+rVV10 with spin–orbit coupling": 2.59}, "notes_on_the_results": {"caution": ["In HSE06 and the screened hybrid the perfect sheet's own level for trapped holes is deeper than this one or within 0.2 eV of it, so in this step the defect holds them little better, if at all."]}}, {"transition": "(+1/0)", "caution": "Some of these results are doubtful; see the notes after them.", "from_the_vacuum_eV": {"HSE06": -5.39, "screened hybrid": -5.39, "r²SCAN+rVV10": -5.58, "rev-vdW-DF2": -5.86, "r²SCAN+rVV10 with spin–orbit coupling": -5.58, "r²SCAN+rVV10 in VASP": -5.6}, "above_the_valence_band_eV": {"HSE06": 2.05, "screened hybrid": 2.64, "r²SCAN+rVV10": 1.53, "rev-vdW-DF2": 1.09, "r²SCAN+rVV10 with spin–orbit coupling": 1.53}, "below_the_conduction_band_eV": {"HSE06": 0.47, "screened hybrid": 0.95, "r²SCAN+rVV10": 0.42, "rev-vdW-DF2": 0.4, "r²SCAN+rVV10 with spin–orbit coupling": 0.42}, "notes_on_the_results": {"caution": ["A carrier spreads over the cell, so this is a shallow, band-like level whose depth is mostly set by the cell's size, above all in the screened hybrid. In r²SCAN+rVV10 it moves by +0.16 eV from Γ to the zone's boundary."]}}, {"transition": "(0/-1)", "caution": "Some of these results are doubtful; see the notes after them.", "from_the_vacuum_eV": {"HSE06": -4.7, "screened hybrid": -4.75}, "above_the_valence_band_eV": {"HSE06": 2.74, "screened hybrid": 3.28}, "below_the_conduction_band_eV": {"HSE06": -0.22, "screened hybrid": 0.31}, "notes_on_the_results": {"caution": ["A carrier spreads over the cell at one of the two charges, so this value depends on the cell's size. At the charge -1 the carrier is lower when spread over the cell in HSE06, where a higher state that holds it is counted."]}}], "agreement_of_the_methods": "HSE06, r²SCAN+rVV10 and rev-vdW-DF2 disagree on the sign of the formation energy from the elements, and span 0.49 eV, or 136% of the largest. HSE06, screened hybrid, r²SCAN+rVV10 and rev-vdW-DF2 agree on its charge at mid-gap. From the vacuum, the 4 functionals' (+2/+1) levels span 0.17 eV, or 7% of HSE06's gap. From the vacuum, the 4 functionals' (+1/0) levels span 0.47 eV, or 19% of HSE06's gap. From the vacuum, the 2 functionals' (0/-1) levels span 0.05 eV, or 2% of HSE06's gap.", "states": [{"charge": 2, "method": "HSE06", "net_spin_μB": 1, "structure": "One In lies 1.64 Å beyond the sheet's outer plane of atoms, in line with a site of S on the sheet's far side along the normal, with 3 S at 2.60 Å.", "largest_moments_μB": ["In 0.60", "S 0.09", "S 0.09", "S 0.09"], "Bader_charges_e": ["In +1.08"], "one_electron_levels_in_the_gap_eV": {"HSE06": ["0.06: up, filled, 49% on S, 47% on In", "1.42: down, empty, 48% on In, 44% on S, 8% on Sn"], "r²SCAN+rVV10 with spin–orbit coupling": ["0.88: empty", "1.78: empty"]}, "charge_correction_eV": 2.63, "nearest_atoms": ["In 0.00 0.00 3.16", "S 1.80 1.04 1.61", "S 0.00 -2.08 1.61", "S -1.81 1.04 1.61", "Sn 1.86 -1.07 0.08", "Sn 0.00 2.15 0.08", "Sn -1.86 -1.07 0.08"], "next_states_found": [{"higher_by_eV": {"HSE06": 0.19}, "net_spin_μB": 1, "structure": "One In lies 1.68 Å beyond the sheet's outer plane of atoms, in line with a site of Sn along the normal, with 3 S at 2.63 Å and 1 Sn at 3.35 Å."}]}, {"charge": 1, "method": "HSE06", "net_spin_μB": 0, "structure": "One In lies 2.20 Å beyond the sheet's outer plane of atoms, in line with a site of S on the sheet's far side along the normal, with 3 S at 3.03 Å.", "Bader_charges_e": ["In +0.78"], "one_electron_levels_in_the_gap_eV": {"HSE06": [], "r²SCAN+rVV10 with spin–orbit coupling": []}, "charge_correction_eV": 0.74, "nearest_atoms": ["In 0.00 0.00 3.65", "S -1.81 1.05 1.46", "S 0.00 -2.09 1.46", "S 1.81 1.05 1.46", "Sn -1.84 -1.06 -0.03", "Sn 1.85 -1.06 -0.03", "Sn 0.00 2.13 -0.03"], "next_states_found": [{"higher_by_eV": {"HSE06": 0.05}, "net_spin_μB": 0, "structure": "One In lies 2.24 Å beyond the sheet's outer plane of atoms, in line with a site of Sn along the normal, with 3 S at 3.05 Å."}]}, {"charge": 0, "method": "HSE06", "net_spin_μB": 1, "structure": "One In lies 2.13 Å beyond the sheet's outer plane of atoms, in line with a site of S on the sheet's far side along the normal, with 3 S at 2.97 Å.", "Bader_charges_e": ["In +0.72"], "electrons_spread_over_the_cell": 1, "one_electron_levels_in_the_gap_eV": {"HSE06": [], "r²SCAN+rVV10 with spin–orbit coupling": []}, "nearest_atoms": ["In 0.00 0.00 3.57", "S 1.80 1.04 1.45", "S -1.80 1.04 1.45", "S 0.00 -2.07 1.45", "Sn 0.00 2.13 -0.05", "Sn 1.85 -1.07 -0.05", "Sn -1.85 -1.07 -0.05"], "next_states_found": [{"higher_by_eV": {"HSE06": 0.08}, "net_spin_μB": 1, "structure": "One In lies 2.15 Å beyond the sheet's outer plane of atoms, in line with a site of Sn along the normal, with 3 S at 2.96 (×2) and 3.03 Å."}]}, {"charge": -1, "method": "HSE06", "net_spin_μB": 0, "structure": "One In lies 1.94 Å beyond the sheet's outer plane of atoms, in line with a site of Sn along the normal, with 3 S at 2.92 Å. The sheet bends by 0.2 Å across the cell.", "Bader_charges_e": ["In +0.69"], "one_electron_levels_in_the_gap_eV": {"HSE06": ["0.27: filled, 58% on S, 37% on In, 5% on Sn", "1.86: filled, 66% on S, 32% on Sn"]}, "charge_correction_eV": 0.52, "nearest_atoms": ["In 0.00 0.00 3.23", "S 0.00 2.22 1.33", "S -1.93 -1.11 1.33", "S 1.92 -1.11 1.33", "Sn 0.00 0.00 -0.49"]}], "lowest_neutral_shapes_of_the_search": [{"method": "r²SCAN+rVV10, roughly, in the small cell", "above_the_lowest_eV": 0.0, "net_spin_μB": 1, "structure": "One In lies 2.08 Å beyond the sheet's outer plane of atoms, in line with a site of S on the sheet's far side along the normal, with 3 S at 2.87 and 2.92 (×2) Å."}, {"method": "r²SCAN+rVV10, roughly, in the small cell", "above_the_lowest_eV": 0.06, "net_spin_μB": 1, "structure": "One In lies 2.04 Å beyond the sheet's outer plane of atoms, in line with a site of Sn along the normal, with 3 S at 2.92 (×2) and 2.94 Å."}, {"method": "r²SCAN+rVV10, roughly, in the small cell", "above_the_lowest_eV": 1.02, "net_spin_μB": 1, "structure": "One In lies 0.23 Å beyond the sheet's outer plane of atoms, in line with a site of Sn along the normal, with 3 S at 2.43 and 2.47 (×2) Å and 1 Sn at 2.69 Å. Of the host's atoms, these have drawn apart: S–Sn from 2.57 to 3.69 Å, S–Sn from 2.57 to 3.75 Å and S–Sn from 2.57 to 3.87 Å."}, {"method": "r²SCAN+rVV10, roughly, in the small cell", "above_the_lowest_eV": 1.02, "net_spin_μB": 1, "structure": "One In lies 0.22 Å beyond the sheet's outer plane of atoms, in line with a site of Sn along the normal, with 3 S at 2.45 (×2) and 2.47 Å and 1 Sn at 2.69 Å. Of the host's atoms, these have drawn apart: S–Sn from 2.57 to 3.71 Å, S–Sn from 2.57 to 3.79 Å and S–Sn from 2.57 to 3.80 Å."}], "run_times": ["r²SCAN+rVV10 single point in our DFT code (36 atoms): 12 s on 4 vCPUs (AMD EPYC).", "r²SCAN+rVV10 rough relaxations of the search, up to eight in turn, in our DFT code, 17 runs (37 atoms): 24 to 7,291 s each on 4 vCPUs (AMD EPYC, AMD EPYC 9755, Intel Xeon).", "relaxations with a learned potential, and not DFT (37 atoms): 12 s on one shared H100.", "relaxations with the learned potential PET-MAD, and not DFT (37 atoms): 95 s on 16 vCPUs (AMD EPYC).", "r²SCAN+rVV10 single point in our DFT code, 5 runs (108 to 109 atoms): 27 to 123 s each on 16 vCPUs (AMD EPYC, AMD EPYC 9755, Intel Xeon 6975P-C).", "r²SCAN+rVV10 relaxation in our DFT code, 20 runs (109 atoms): 61 to 459 s each on 16 vCPUs (AMD EPYC, AMD EPYC 9755, Intel Xeon, Intel Xeon 6975P-C, Intel Xeon Platinum 8488C).", "HSE06 single point in our DFT code (108 atoms): 14 s on one H100.", "HSE06 relaxation in our DFT code, 10 runs (109 atoms): 12 to 23 s each on one H100.", "HSE06 relaxation in our DFT code, 2 runs (109 atoms): 16 s each on one H200.", "HSE06 search for a lower electronic state in our DFT code, 5 runs (109 atoms): 27 to 41 s each on one H100.", "r²SCAN+rVV10 search for a lower electronic state in our DFT code, 5 runs (109 atoms): 138 to 217 s each on 16 vCPUs (AMD EPYC, AMD EPYC 9755, Intel Xeon 6975P-C).", "screened hybrid single point in our DFT code (108 atoms): 26 s on one H200.", "screened hybrid single point with a search for a lower electronic state in our DFT code, 4 runs (109 atoms): 31 to 82 s each on one H100.", "rev-vdW-DF2 single point in our DFT code (108 atoms): 23 s on 16 vCPUs (AMD EPYC).", "rev-vdW-DF2 relaxation with a search for a lower electronic state in our DFT code, 4 runs (109 atoms): 96 to 243 s each on 16 vCPUs (AMD EPYC 9755, Intel Xeon Platinum 8488C).", "r²SCAN+rVV10 spin–orbit single point in our DFT code (108 atoms): 13 s on one H200.", "r²SCAN+rVV10 spin–orbit single point with a search for a lower electronic state in our DFT code, 3 runs (109 atoms): 11 to 30 s each on one H100.", "HSE06 search for a lower electronic state in our DFT code (109 atoms): 513 s on 32 vCPUs (Intel Xeon)."]}